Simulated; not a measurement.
{"material": "amorphous Fe₆₄Ni₁₈B₁₀P₈", "nominal_atomic_percent": {"B": 10.0, "Fe": 64.0, "Ni": 18.0, "P": 8.0}, "how_its_cells_were_made": "The learned potential PET-OMat-S 1.0 cooled 4 melts of about 100 atoms (starting temperature 2500 to 2700 K) at 68 to 74 K/ps, with its pressure corrected to DFT's, to 45% of their starting temperature, and then to 300 K in a few ps. VASP, in r²SCAN at one k-point, with collinear spin from a ferromagnetic start, then relaxed each glass's atoms and volume at 0 K. So fast a quench leaves more disorder than a real glass has, and the composition may really crystallise or unmix.", "cell": "Number 3 of 4. One cell's values scatter about the glass's.", "atoms_in_the_cell": {"B": 10, "Fe": 64, "Ni": 18, "P": 8}, "structure": {"method": "A learned potential's quench, relaxed in r²SCAN by VASP.", "cubic_cell_side_angstrom": 10.344, "positions_angstrom": {"B": [[7.14, 6.78, 5.6], [4.33, 6.34, 8.39], [6.27, 8.69, 2.94], [2.61, 1.46, 1.72], [1.35, 6.38, 2.33], [1.3, 5.22, 6.18], [2.0, 4.16, 9.63], [5.61, 9.25, 7.5], [5.44, 0.41, 0.1], [5.76, 2.64, 3.08]], "Fe": [[5.2, 6.83, 10.24], [7.41, 8.01, 1.3], [7.15, 0.03, 1.39], [1.04, 2.37, 0.64], [1.76, 4.2, 2.72], [1.07, 1.87, 3.04], [5.42, 6.65, 2.27], [8.73, 1.74, 7.68], [4.58, 4.88, 6.89], [2.45, 6.49, 9.47], [7.92, 2.88, 5.63], [1.09, 10.23, 1.18], [2.2, 4.06, 7.52], [8.52, 8.2, 5.83], [8.87, 5.58, 4.95], [2.05, 8.23, 4.6], [3.26, 5.68, 1.15], [3.25, 0.28, 0.08], [4.45, 4.36, 3.01], [1.5, 8.72, 7.29], [0.6, 0.66, 9.2], [5.91, 7.23, 7.27], [2.77, 8.11, 1.44], [3.43, 2.31, 3.72], [6.81, 4.9, 6.16], [5.5, 4.36, 0.9], [1.91, 0.53, 5.29], [0.88, 5.01, 0.67], [6.22, 8.75, 5.3], [2.95, 10.2, 2.9], [9.28, 1.14, 2.17], [4.71, 1.51, 1.72], [4.0, 4.49, 9.22], [7.65, 9.42, 7.73], [7.47, 5.56, 1.08], [2.68, 2.26, 9.01], [1.45, 3.14, 5.13], [8.48, 6.31, 7.33], [3.93, 8.4, 8.74], [5.82, 0.37, 3.51], [6.31, 5.15, 8.78], [9.28, 3.5, 1.45], [5.42, 3.22, 5.07], [0.02, 3.33, 9.01], [1.02, 1.85, 7.16], [9.56, 5.72, 2.39], [7.15, 4.4, 3.31], [7.52, 6.98, 3.56], [6.1, 2.83, 7.64], [3.23, 3.28, 0.96], [7.01, 2.47, 1.37], [3.87, 9.17, 6.45], [7.72, 3.44, 9.7], [3.66, 2.29, 6.6], [5.15, 2.44, 9.8], [4.8, 0.53, 8.44], [0.26, 7.4, 0.68], [3.14, 4.71, 5.07], [8.95, 9.58, 10.01], [4.35, 8.49, 3.71], [9.93, 1.52, 5.14], [0.25, 6.98, 6.18], [7.77, 7.19, 9.45], [5.99, 0.78, 6.39]], "Ni": [[7.12, 0.98, 9.36], [9.85, 10.11, 7.18], [4.96, 9.19, 1.4], [7.61, 1.86, 3.64], [8.08, 9.44, 3.51], [5.44, 6.0, 4.63], [0.86, 5.64, 4.26], [6.18, 9.05, 9.58], [2.58, 6.56, 7.05], [10.07, 3.99, 6.55], [3.11, 6.45, 3.38], [1.65, 8.8, 9.67], [9.99, 7.67, 3.64], [0.42, 9.99, 3.48], [9.85, 8.05, 8.44], [0.46, 5.69, 8.36], [8.03, 0.27, 5.56], [9.65, 3.57, 3.85]], "P": [[8.2, 4.03, 7.65], [3.95, 7.13, 5.55], [0.12, 9.2, 5.38], [4.15, 0.44, 4.95], [2.61, 0.18, 8.0], [9.48, 9.08, 1.88], [9.08, 1.67, 10.26], [9.25, 5.37, 10.0]]}}, "density": {"method": "The volume that VASP's r²SCAN gave after the learned potential's quench.", "known_error": "Against 31 measured amorphous metals it was 3% high on average, and its root-mean-square error in a change was 9%.", "g_per_cm3": 7.48}}